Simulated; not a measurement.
{"material": "amorphous SiO₂/largely crystalline HfO₂ with an oxide layer of Ho, at 10.9×10¹⁴ cations/cm²", "family": "thinner and thicker dipole layers between amorphous silica and largely crystalline hafnia", "design": {"dopant": "Ho", "codopant": null, "share": 50, "cations": 12}, "added_cations_1e14_per_cm2": {"Ho": 10.88}, "method": "Learned potentials made this structure. NEP89 quenched the two films, and PET-MAD relaxed them, and then, with every mass set to 25 u, melted the middle of the stack at 5000 K, held it at 3200 K for 4.5 ps, cooled it to 1400 K in 9 ps and then to 100 K, and relaxed it. r²SCAN in our DFT code at 500 eV (PAW, Γ point, dipole correction) then relaxed it for up to 12 steps, towards 0.12 eV/Å. Atoms tagged 0 stayed where the potentials put them, and those tagged 2 moved as one body. The undoped stacks' and crystalline oxides' values were calculated beforehand in our DFT code, with the same PAW files. A threshold shift is the vacuum step of a blank, which is the same stack with a layer of HfO₂, less this stack's. The learned potential is poor for open 4f shells, so it melted Y in place of Ho, and only the DFT relaxation tells the two apart. There Ho is trivalent, with its 4f electrons held in the core, so their levels are left out of the gap. The blank's layer has as many cations as this one. What HSE06 adds to the blank is taken from a blank with eight. No cell was tested for whether bonds still join the silica to the hafnia.", "check_against_measurements": "At this dose the method failed its check. With La, Al and Y, mean shifts from the blank were 0.37 V off, where predicting no shift gives 0.29, though the three came out in the measured order. From the stack with no layer, which wasn't the check's zero, they were 0.20 V off. The measured values were interpolated or scaled from other doses, and the other elements and quantities are unchecked at this one. No measured shift was compared for Ho.", "limits": "There is no silicon channel, gate metal or fixed charge, and the layer was put at the interface by hand. The potentials have no explicit long-range electrostatics. PET-MAD's energies favour large dipoles more than r²SCAN's do, so it probably exaggerates differences between layers. The slab's free faces can set its gap. The melt's height is fixed by an assumed volume for each oxide, which the added thickness mostly repeats.", "note": "This is one small glass. Its step scatters from glass to glass by 0.6 to 1.2 V, depending on the layer, so only the mean of many is a prediction. A state's shares are as our DFT code divides it among the atoms, and another division would give other shares.", "caution": "Some of these results are doubtful; see the notes after them.", "zero_of_the_shifts": "The blank only adds HfO₂ to HfO₂, which should shift nothing, yet its vacuum step lies 0.41 ± 0.05 V from that of the stack with no layer, for an unknown cause. So the zero of these shifts is unsure by about that much, and those from the blank were mostly more negative than the measured ones.", "threshold_shift_of_all_cells_V": {"mean": -0.715, "standard_error": 0.075, "cells": 128, "mean_from_the_stack_with_no_layer": -0.305}, "r2SCAN": {"vacuum_step_hafnia_less_silica_eV": -1.555, "slab_gap_eV": 4.064, "highest_filled_state_shares": {"Si": 0.01, "O": 0.93, "Hf": 0.0, "Ho": 0.06}, "lowest_empty_state_shares": {"Si": 0.01, "O": 0.49, "Hf": 0.43, "Ho": 0.07}, "threshold_shift_V": -0.38, "largest_force_left_eV_per_angstrom": 0.102, "dopants": {"Ho": {"effective_coordination_number": 5.01, "oxygen_bond_angstrom": 2.23, "share_of_its_oxygens_on_Si": 0.6, "share_of_its_oxygens_on_Hf": 0.32}}, "Si_O_Si_bridges": 38, "oxygens_on_one_Si": 20, "O_O_bonds": 0}, "structure_from_the_learned_potentials": {"cell_angstrom": [10.5, 10.5, 31.0], "elements": "Si O Si Si Si O O Si O O Si O O O O O Si O Si O O O O Si O Si Si O O O O Si O O O Si Si Si O O O Si Si Si Si O Si O O O O O O Si O O Si O O O O O O O O O Si O O Si O O Hf Hf O O O O Hf O Hf O O O O O O O Hf O O O O Hf Hf O O O Hf Hf O O Hf Hf O O O Hf O O O O O O O Hf Hf O Hf O O O O O O O O Hf O Hf O Hf Hf O O Hf O Hf O Hf O Hf Hf O Ho Ho O O O Ho Ho Ho Ho Ho O O O Ho O Ho Ho O O Ho O O O Ho O O O O O O", "tags": "000101000001100001110101011000110100001110110110101011000011010011101011212221211122111211212222122122212211221122212211112211121211211221221111111111111111111111111111111111", "positions_angstrom": [[4.517, 4.554, 6.391], [3.075, 4.313, 7.085], [4.161, 9.939, 6.408], [5.625, 10.22, 13.957], [8.043, 7.101, 6.474], [7.419, 7.06, 11.882], [4.951, 3.144, 5.735], [3.866, 0.668, 8.889], [1.1, 3.578, 8.751], [8.564, 9.489, 8.84], [5.426, 1.963, 6.752], [0.796, 9.861, 13.135], [6.703, 9.067, 13.578], [9.339, 2.092, 8.48], [1.422, 2.11, 6.644], [8.844, 5.83, 5.878], [1.598, 0.598, 7.225], [6.038, 1.253, 13.72], [9.858, 9.979, 13.892], [10.278, 8.269, 10.714], [9.036, 8.365, 6.536], [7.23, 6.064, 14.526], [6.899, 2.22, 7.317], [0.234, 3.772, 15.628], [2.257, 0.732, 8.703], [5.973, 6.42, 11.457], [9.288, 9.481, 10.323], [7.51, 6.721, 7.972], [4.508, 1.939, 8.106], [8.569, 0.456, 6.583], [1.95, 2.485, 11.924], [1.776, 3.706, 13.002], [5.689, 4.797, 7.498], [5.875, 5.06, 12.411], [2.621, 10.382, 6.189], [6.006, 6.187, 8.27], [9.541, 4.578, 6.593], [8.461, 1.982, 7.098], [5.109, 6.13, 16.285], [1.794, 5.254, 12.557], [7.959, 9.55, 11.312], [9.264, 9.726, 7.373], [6.51, 5.448, 15.941], [3.77, 8.517, 12.495], [1.624, 3.633, 7.198], [3.912, 0.721, 10.484], [6.918, 4.703, 13.647], [5.227, 0.574, 5.937], [5.84, 6.043, 9.887], [0.638, 4.596, 6.334], [7.979, 3.587, 13.223], [5.017, 7.252, 7.55], [3.106, 3.032, 14.011], [7.801, 8.497, 12.539], [9.304, 4.631, 8.227], [4.519, 5.859, 5.4], [5.155, 7.275, 5.923], [0.322, 10.137, 7.417], [9.577, 2.728, 16.042], [5.216, 9.962, 15.486], [6.736, 7.377, 5.539], [0.472, 3.586, 14.025], [4.384, 8.617, 5.502], [4.37, 9.854, 8.048], [1.804, 3.446, 16.186], [4.069, 2.166, 16.515], [2.854, 2.296, 15.459], [8.979, 3.137, 6.076], [4.874, 7.536, 11.816], [10.008, 3.449, 9.112], [9.89, 9.876, 15.485], [10.386, 8.158, 17.929], [3.698, 2.92, 24.079], [1.818, 6.765, 21.304], [8.941, 1.51, 23.594], [3.7, 1.548, 25.554], [1.951, 4.038, 23.777], [3.456, 5.467, 21.294], [0.199, 2.924, 24.075], [7.179, 2.647, 21.982], [5.516, 1.228, 21.476], [3.87, 2.605, 21.926], [5.447, 1.51, 23.593], [3.696, 6.808, 25.525], [0.21, 5.432, 21.749], [0.076, 7.99, 21.74], [7.264, 0.093, 21.795], [1.953, 9.295, 23.765], [5.355, 6.564, 21.442], [3.844, 0.012, 21.716], [7.199, 4.369, 25.598], [1.093, 5.733, 19.408], [3.695, 4.366, 25.6], [0.202, 8.178, 24.046], [5.447, 5.516, 25.163], [8.947, 4.035, 23.783], [5.711, 10.465, 19.727], [3.704, 9.604, 25.584], [8.952, 0.254, 25.171], [10.496, 9.128, 19.694], [5.446, 4.036, 23.788], [0.201, 4.369, 25.592], [7.201, 8.175, 24.05], [3.951, 3.86, 20.186], [0.198, 6.808, 25.517], [5.444, 6.763, 23.572], [0.395, 0.223, 21.17], [8.957, 6.513, 21.506], [5.456, 9.293, 23.768], [1.951, 6.768, 23.567], [2.999, 0.693, 19.549], [7.218, 5.394, 21.824], [7.196, 1.55, 25.555], [0.203, 9.606, 25.584], [0.201, 1.549, 25.545], [9.054, 1.195, 21.494], [3.703, 8.176, 24.047], [7.196, 6.809, 25.526], [7.187, 3.948, 20.431], [4.041, 9.299, 17.866], [6.487, 2.197, 10.986], [1.977, 2.939, 20.321], [8.943, 6.765, 23.568], [7.205, 9.605, 25.589], [5.581, 5.129, 19.964], [0.024, 2.664, 21.954], [8.758, 10.372, 19.715], [1.95, 5.516, 25.156], [7.546, 5.412, 17.148], [7.196, 2.922, 24.081], [8.784, 2.546, 19.984], [7.185, 9.15, 20.365], [8.948, 5.516, 25.158], [2.254, 7.467, 16.538], [7.193, 7.898, 21.952], [5.454, 0.254, 25.172], [1.954, 1.512, 23.592], [0.141, 3.924, 20.285], [8.951, 9.293, 23.766], [1.954, 0.254, 25.17], [3.683, 7.875, 21.844], [2.18, 1.235, 21.448], [3.834, 9.276, 19.93], [5.513, 7.945, 19.973], [7.769, 2.059, 14.961], [9.329, 6.251, 17.98], [9.228, 8.46, 13.349], [10.036, 0.41, 10.606], [0.538, 0.214, 18.288], [2.078, 5.522, 17.422], [8.485, 2.006, 11.542], [5.28, 0.649, 17.486], [4.191, 8.008, 15.944], [1.144, 9.418, 16.58], [8.727, 7.769, 19.843], [8.869, 5.094, 19.865], [1.966, 8.382, 19.93], [4.784, 2.064, 11.984], [0.213, 3.173, 18.402], [1.617, 0.401, 11.261], [2.051, 2.042, 18.134], [3.194, 7.907, 13.865], [4.401, 10.021, 12.863], [9.223, 1.515, 18.012], [6.296, 3.981, 15.075], [2.541, 8.731, 11.462], [3.297, 4.009, 18.374], [0.964, 7.499, 12.389], [9.716, 3.502, 10.657], [0.071, 5.246, 16.32], [2.026, 0.935, 15.772], [8.943, 0.766, 13.478], [5.613, 2.595, 19.91], [7.309, 1.245, 16.963]]}, "structure_after_r2SCAN": {"cell_angstrom": [10.5, 10.5, 31.0], "elements": "Si O Si Si Si O O Si O O Si O O O O O Si O Si O O O O Si O Si Si O O O O Si O O O Si Si Si O O O Si Si Si Si O Si O O O O O O Si O O Si O O O O O O O O O Si O O Si O O Hf Hf O O O O Hf O Hf O O O O O O O Hf O O O O Hf Hf O O O Hf Hf O O Hf Hf O O O Hf O O O O O O O Hf Hf O Hf O O O O O O O O Hf O Hf O Hf Hf O O Hf O Hf O Hf O Hf Hf O Ho Ho O O O Ho Ho Ho Ho Ho O O O Ho O Ho Ho O O Ho O O O Ho O O O O O O", "tags": "000101000001100001110101011000110100001110110110101011000011010011101011212221211122111211212222122122212211221122212211112211121211211221221111111111111111111111111111111111", "positions_angstrom": [[4.517, 4.554, 6.391], [3.075, 4.313, 7.085], [4.161, 9.939, 6.408], [5.693, 10.142, 13.896], [8.043, 7.101, 6.474], [7.465, 7.021, 11.821], [4.951, 3.144, 5.735], [3.866, 0.668, 8.889], [1.1, 3.578, 8.751], [8.564, 9.489, 8.84], [5.426, 1.963, 6.752], [0.844, 9.83, 13.027], [6.774, 8.99, 13.547], [9.339, 2.092, 8.48], [1.422, 2.11, 6.644], [8.844, 5.83, 5.878], [1.598, 0.598, 7.225], [6.089, 1.179, 13.66], [9.923, 9.944, 13.812], [10.336, 8.285, 10.648], [9.036, 8.365, 6.536], [7.344, 5.996, 14.428], [6.899, 2.22, 7.317], [0.27, 3.69, 15.466], [2.257, 0.732, 8.703], [6.014, 6.377, 11.438], [9.324, 9.483, 10.293], [7.51, 6.721, 7.972], [4.508, 1.939, 8.106], [8.569, 0.456, 6.583], [1.971, 2.443, 11.781], [1.818, 3.668, 12.851], [5.689, 4.797, 7.498], [5.937, 5.005, 12.36], [2.621, 10.382, 6.189], [6.006, 6.187, 8.27], [9.541, 4.578, 6.593], [8.461, 1.982, 7.098], [5.193, 6.121, 16.129], [1.858, 5.226, 12.456], [8.006, 9.521, 11.292], [9.264, 9.726, 7.373], [6.591, 5.417, 15.837], [3.796, 8.485, 12.434], [1.624, 3.633, 7.198], [3.924, 0.684, 10.477], [6.995, 4.636, 13.57], [5.227, 0.574, 5.937], [5.838, 6.026, 9.874], [0.638, 4.596, 6.334], [8.038, 3.508, 13.147], [5.017, 7.252, 7.55], [3.16, 2.971, 13.856], [7.867, 8.441, 12.493], [9.304, 4.631, 8.227], [4.519, 5.859, 5.4], [5.155, 7.275, 5.923], [0.322, 10.137, 7.417], [9.625, 2.634, 15.875], [5.265, 9.881, 15.415], [6.736, 7.377, 5.539], [0.515, 3.521, 13.868], [4.384, 8.617, 5.502], [4.37, 9.854, 8.048], [1.84, 3.368, 16.016], [4.105, 2.11, 16.37], [2.901, 2.227, 15.299], [8.979, 3.137, 6.076], [4.904, 7.466, 11.836], [10.008, 3.449, 9.112], [9.99, 9.834, 15.399], [10.42, 8.149, 17.754], [3.722, 2.885, 23.862], [1.842, 6.726, 21.101], [8.965, 1.474, 23.377], [3.724, 1.513, 25.337], [1.974, 4.003, 23.56], [3.462, 5.444, 21.053], [0.223, 2.889, 23.858], [7.208, 2.611, 21.755], [5.541, 1.193, 21.262], [3.9, 2.574, 21.713], [5.47, 1.475, 23.376], [3.72, 6.773, 25.308], [0.249, 5.399, 21.53], [0.094, 7.955, 21.534], [7.281, 0.051, 21.587], [1.977, 9.26, 23.548], [5.38, 6.532, 21.226], [3.873, -0.027, 21.531], [7.222, 4.334, 25.381], [1.063, 5.697, 19.155], [3.719, 4.331, 25.383], [0.225, 8.143, 23.829], [5.47, 5.481, 24.946], [8.971, 4.0, 23.566], [5.734, 10.425, 19.52], [3.728, 9.569, 25.367], [8.975, 0.219, 24.954], [10.526, 9.094, 19.522], [5.47, 4.001, 23.571], [0.224, 4.333, 25.375], [7.225, 8.14, 23.833], [3.975, 3.822, 19.978], [0.221, 6.773, 25.3], [5.468, 6.728, 23.354], [0.423, 0.204, 20.979], [8.978, 6.468, 21.297], [5.479, 9.258, 23.551], [1.974, 6.733, 23.35], [3.052, 0.669, 19.368], [7.242, 5.348, 21.61], [7.219, 1.515, 25.338], [0.226, 9.571, 25.367], [0.224, 1.514, 25.328], [9.066, 1.17, 21.281], [3.726, 8.141, 23.83], [7.219, 6.773, 25.309], [7.211, 3.917, 20.204], [4.009, 9.27, 17.689], [6.508, 2.13, 10.959], [2.001, 2.896, 20.119], [8.966, 6.73, 23.351], [7.229, 9.57, 25.372], [5.598, 5.096, 19.768], [0.027, 2.638, 21.741], [8.797, 10.339, 19.526], [1.974, 5.481, 24.939], [7.612, 5.402, 17.056], [7.22, 2.887, 23.864], [8.805, 2.5, 19.752], [7.215, 9.114, 20.156], [8.972, 5.481, 24.941], [2.293, 7.388, 16.437], [7.216, 7.857, 21.734], [5.477, 0.219, 24.955], [1.978, 1.477, 23.375], [0.165, 3.874, 20.067], [8.974, 9.258, 23.549], [1.978, 0.219, 24.953], [3.716, 7.838, 21.636], [2.214, 1.199, 21.247], [3.856, 9.234, 19.743], [5.539, 7.909, 19.761], [7.802, 1.998, 14.857], [9.433, 6.224, 17.834], [9.304, 8.412, 13.28], [10.059, 0.414, 10.571], [0.609, 0.18, 18.134], [2.087, 5.43, 17.224], [8.503, 1.961, 11.493], [5.316, 0.598, 17.326], [4.205, 7.945, 15.834], [1.243, 9.368, 16.474], [8.758, 7.726, 19.644], [8.902, 5.054, 19.673], [1.992, 8.347, 19.747], [4.818, 1.965, 11.965], [0.258, 3.104, 18.201], [1.637, 0.365, 11.198], [2.09, 1.992, 17.952], [3.165, 7.919, 13.797], [4.479, 9.964, 12.791], [9.284, 1.438, 17.827], [6.364, 3.934, 14.999], [2.598, 8.708, 11.373], [3.318, 3.955, 18.177], [1.017, 7.489, 12.269], [9.703, 3.487, 10.652], [0.098, 5.158, 16.163], [2.078, 0.864, 15.601], [8.98, 0.712, 13.41], [5.634, 2.557, 19.688], [7.344, 1.193, 16.832]]}, "notes_on_the_results": {"known_limit": "Where our DFT code holds a lanthanide's 4f shell in the core, it uses pslibrary's PAW files with an added f projector. That projector was set by agreement with VASP, so a repeat in VASP isn't wholly independent. "}, "run_times": ["melt and quench of 2 cells with the learned potential PET-MAD, 64 runs (174 atoms): 2,765 to 5,926 s each on 4 vCPUs (AMD EPYC, Intel Xeon).", "r²SCAN relaxation in our DFT code, 128 runs (174 atoms): 174 to 1,104 s each on 16 vCPUs (AMD EPYC, Intel Xeon).", "HSE06 single point in our DFT code, 4 runs (174 atoms): 585 to 1,023 s each on 16 vCPUs (AMD EPYC, Intel Xeon)."]}